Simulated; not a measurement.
{"formula": "Pb3O4", "space_group": "P4_2/mbc", "property": "relaxed structure and ground state", "method": {"name": "r²SCAN0", "program": "dft", "in_general": "The crystal is relaxed with density functional theory in a plane-wave PAW code, using r²SCAN0, a hybrid of r²SCAN with a quarter of exact exchange, with spin. DFT starts from a learned potential's guess (PET-MAD or PET-OMat) where that lies near the starting structure, and from the starting structure too where the guess goes far. A few collinear magnetic orders are tried wherever a moment survives, and the relaxation keeps the starting symmetry unless such an order lowers it. All this is at 0 K, for perfectly ordered crystals, without zero-point energy, spin–orbit coupling, a Hubbard U or long-range dispersion forces. Here r²SCAN relaxes each crystal first and searches its magnetic orders. r²SCAN0 then relaxes it again on a coarser k-mesh, and its energy is corrected to the usual mesh by the change that r²SCAN shows between the two. In HSE06, where we tested it, that leaves an error of about 2 meV per atom in an insulator, and up to 20 in a metal. Where both functionals give a crystal no moments and a gap of over 0.15 eV, and r²SCAN shows that the coarser mesh displaces its structure, that is corrected in the same way.", "caveats": ["r²SCAN0 is meant for wide gaps. In our tests, those that it put under 5 eV were 0.8 eV too wide on average.", "Spin–orbit coupling, which is left out, may narrow this gap. In our tests on 186 insulators with lead, pooled over methods from PBE and r²SCAN to hybrids and G₀W₀, it took 0.3 eV off the gap in the median, and up to 1.4."]}, "structure": {"cell": {"a": 8.867, "c": 6.534}, "sites": [["Pb", "4d", 0, 0.5, 0.25], ["Pb", "8h", 0.1463, 0.1647, 0], ["O", "8g", 0.3303, 0.8303, 0.25], ["O", "8h", 0.0961, 0.6304, 0]], "relaxed_in": "r²SCAN0", "starting_structure": "a measured one from the Crystallography Open Database", "before_relaxation": {"space_group": "P4_2/mbc", "cell": {"a": 8.811, "c": 6.563}, "sites": [["Pb", "4d", 0, 0.5, 0.25], ["Pb", "8h", 0.14, 0.163, 0], ["O", "8g", 0.329, 0.829, 0.25], ["O", "8h", 0.096, 0.637, 0]]}}, "values": {"volume_Å3_per_atom": 18.35, "density_g_per_cm3": 8.86, "formation_energy_eV_per_atom": -1.099, "band_gap_eV": 3.16, "least_direct_gap_eV": 3.23, "magnetic_order": "none"}, "measured": ["Measured at 293 K: a = 8.811 Å and c = 6.563 Å (Gavarri and Weigel, Journal of Solid State Chemistry, 1975; COD 9012124). The relaxed volume is 0.8% larger. In the measured cell, the relaxed fractional coordinates put every atom within 0.06 Å of its measured place."], "notes_on_the_results": {"notes": ["Relaxed Pb₃O₄: space group P4_2/mbc, 28 atoms in the primitive cell, 18.35 Å³ per atom, 8.86 g/cm³", "Neighbours: Pb1 has 6 O (2 at 2.13 and 4 at 2.18 Å) [PbO₆ octahedron, angles 83 to 98°]. Pb2 has 4 O (2 at 2.21, 1 at 2.30 and 1 at 2.81 Å) [PbO₃ trigonal pyramid]. O1 has 3 Pb (1 at 2.13 and 2 at 2.21 Å). O2 has 4 Pb (2 at 2.18, 1 at 2.30 and 1 at 2.81 Å). The shortest Pb–Pb distance is 3.27 Å.", "Formation energy: −1.099 eV per atom, from fcc Pb (space group Fm-3m) and O₂ molecules.", "Magnetism: no moments.", "r²SCAN had relaxed the crystal to 18.76 Å³ per atom.", "Band gap (r²SCAN0): 3.16 eV, indirect, from M to Γ. The least direct gap is 3.23 eV, at Γ. Spin–orbit coupling, which is left out, may narrow this gap. In our tests on 186 insulators with lead, pooled over methods from PBE and r²SCAN to hybrids and G₀W₀, it took 0.3 eV off the gap in the median, and up to 1.4. On this structure r²SCAN's gap is 1.65 eV, and its least direct gap is 1.74 eV. r²SCAN0 is meant for wide gaps. In our tests, those that it put under 5 eV were 0.8 eV too wide on average."]}, "run_times": {"this_calculation": ["r²SCAN single point, 4 runs (28 atoms): from 11 s (3×3×3 k-mesh) to 48 s (16 k-points, spin-polarised) on 4 vCPUs, summing to 97 s.", "r²SCAN relaxation (28 atoms, 16 k-points, 5 steps): 46 s on 4 vCPUs (Intel Xeon Platinum 8375C).", "r²SCAN0 relaxation (28 atoms, 3×3×3 k-mesh, 6 steps): 93 s on 16 vCPUs (AMD EPYC).", "r²SCAN single point with band energies, 2 runs (28 atoms, 16 k-points): 6 s (bands at 22 k-points) and 11 s (bands at 59 k-points) on 16 vCPUs (AMD EPYC).", "r²SCAN0 single point (28 atoms, 16 k-points): 20 s on 16 vCPUs (AMD EPYC).", "Together these used 44 vCPU-minutes."]}}